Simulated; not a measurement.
{"formula": "RbMnH3", "space_group": "P6_3/mmc", "property": "lattice thermal conductivity", "of": {"temperature_K": 300}, "method": {"name": "harmonic phonons by finite displacements in r²SCAN", "program": "Our DFT code for the forces and phonopy 4.13 for the interpolation, with our own scripts for the force constants and sums", "known_error": "In our tests of r²SCAN, 11 of 136 crystals with a measured structure had an imaginary mode, and in 7 crystals whose lowest mode was at 20i to 73i cm⁻¹, VASP's lay within 9 cm⁻¹ of it."}, "notes": ["Its magnetic state has less symmetry than its space group, as has any distortion that comes with it, which can split modes, and where it makes two kinds of one named point, the softer is listed.", "The remaining notes are on the crystal's structure and ground state.", "r²SCAN can choose the wrong magnetic order, or give one to a crystal that really has none."], "caution": "Some of these results are doubtful; see the notes after them.", "structure": {"cell": {"a": 6.076, "c": 5.124}, "sites": [["Rb", "2c", "1/3", "2/3", 0.25], ["Mn", "2a", 0, 0, 0], ["H", "6h", 0.8648, 0.7296, 0.25]], "relaxed_in": "r²SCAN", "starting_structure": "a calculated one, made by putting other elements into a structure from the Materials Project or the Crystallography Open Database and relaxing it with the learned potential PET-OMat"}, "values": {"conductivity_W_per_m_K": null}, "ground_state": {"method": "r²SCAN", "program": "our DFT code", "energy_above_hull_meV_per_atom": 21, "magnetic_order": "antiferromagnetic"}, "notes_on_the_results": {"notes": ["No conductivity was calculated, since the Boltzmann equation needs every phonon to be real.", "There are imaginary modes at 2 of the 6 wavevectors that were calculated. The lowest calculated mode is 30i cm⁻¹ at M. It has 60% of its kinetic energy on Mn and 40% on Rb. Mn moves furthest. So the crystal would distort at 0 K, unless zero-point motion prevents it. Heat can make such a structure stable, which harmonic phonons can't show.", "The remaining notes are on the crystal's structure and ground state.", "Against the structure on which the magnetic orders were first compared, the lowest one's relaxation strains the crystal by up to 3.1% and shifts atoms by up to 0.07 Å.", "Without a U, the gap in r²SCAN of a compound with moments on an open d shell can be several times too narrow."]}, "run_times": {"this_property": ["Our DFT code, r²SCAN single point, 48 runs (spin-polarised): from 8 s (20 atoms, 96 k-points) to 61 s (40 atoms, 48 k-points) on 16 vCPUs, summing to 19 min.", "Our DFT code, PBEsol+U single point, 2 runs (20 atoms, spin-polarised): 11 s (36 k-points) and 32 s (120 k-points) on 4 vCPUs (Intel Xeon).", "Our DFT code, PBEsol+U relaxation (20 atoms, 36 k-points, spin-polarised, 6 steps): 12 s on 16 vCPUs (Intel Xeon).", "Our DFT code, PBEsol+U single point with band energies, 2 runs (20 atoms, 120 k-points, spin-polarised): 7 s (bands at 18 k-points) and 11 s (bands at 72 k-points) on 16 vCPUs (AMD EPYC).", "Our DFT code, PBEsol+U DFPT permittivity and Born charges with their ground state (20 atoms, 48 k-points, further k-points of its own for the field's response, spin-polarised): 19 s on 16 vCPUs (AMD EPYC).", "phonopy, phonon spectrum and thermal properties from given force constants (10 atoms): 2 s on 4 vCPUs (AMD EPYC).", "phonopy, phonon density of states from given force constants (10 atoms): 1 s on 4 vCPUs (AMD EPYC).", "Together these used 5.3 vCPU-hours."]}}